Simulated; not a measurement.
{"formula": "TlClO3", "space_group": "R3m", "property": "Bader charges", "method": {"name": "r²SCAN, with Bader's analysis of the density", "program": "our DFT code", "known_error": "In our tests on over 100 crystals, our DFT code's and VASP's mean charges of an element differed by 0.01 e in the median, and by about 0.3 e at most, in perchlorates, where our DFT code's match a calculation with all the electrons."}, "notes": ["A Bader charge is not an oxidation state: in a salt it's usually smaller, and in an alloy it also counts how the atoms share the space.", "Our own script averages the atoms' charges, and gives any maximum of the density on a bond between two like atoms of a non-metal or metalloid to those atoms.", "The values leave out spin–orbit coupling.", "The remaining notes are on the crystal's structure and ground state.", "The gap in r²SCAN is typically 20 to 30% too narrow, by our tests.", "With spin–orbit coupling a gap in r²SCAN is usually too narrow, so it needn't be nearer the real one than the gap without."], "structure": {"cell": {"a": 6.049, "c": 8.096}, "sites": [["Tl", "3a", 0, 0, 0], ["Cl", "3a", 0, 0, 0.4765], ["O", "9b", 0.1321, 0.8679, 0.4059]], "relaxed_in": "r²SCAN", "starting_structure": "a calculated one from the Materials Project"}, "values": {"mean_charges_e": {"Tl": 0.86, "Cl": 2.13, "O": -1.0}, "mean_basin_volumes_Å3": {"Tl": 29.2, "Cl": 10.8, "O": 15.2}}, "ground_state": {"method": "r²SCAN", "program": "our DFT code", "energy_above_hull_meV_per_atom": 174, "magnetic_order": "none"}, "run_times": {"this_property": ["Our DFT code, r²SCAN single point with Bader charges (5 atoms, 500 k-points): 6 s on 4 vCPUs (AMD EPYC)."]}}